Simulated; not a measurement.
{"formula": "Rb3TlO2", "space_group": "Pmmn", "property": "spin–orbit splittings at the band edges", "method": {"name": "r²SCAN with spin–orbit coupling", "program": "dft", "known_error": "In our tests on 11 semiconductors with no atom heavier than tellurium, r²SCAN's split-off energies were typically 5% under the measured ones (in Carrier and Wei, arXiv:cond-mat/0403409), while its gaps are usually too narrow, and its spin splittings have had only one test against measurement (Sakano et al., arXiv:1205.3005)."}, "notes": ["The bands, and so the gap, were made self-consistent with spin–orbit coupling, with no atom moved.", "The crystal has an inversion, which with time reversal keeps every level twofold, so no band's spins are split.", "Coordinates of k are in the reciprocal axes of the conventional cell.", "The remaining notes are on the crystal's structure and ground state.", "The gap in r²SCAN+rVV10 is typically 20 to 30% too narrow, by our tests."], "structure": {"origin_choice": 2, "cell": {"a": 4.143, "b": 12.452, "c": 6.271}, "sites": [["Rb", "2a", 0.25, 0.25, 0.0671], ["Rb", "4e", 0.25, 0.5101, 0.7573], ["Tl", "2b", 0.25, 0.75, 0.3799], ["O", "4e", 0.25, 0.6207, 0.1406]], "relaxed_in": "r²SCAN+rVV10", "starting_structure": "a calculated one from the Alexandria database"}, "values": {"r²SCAN_gap_without_the_coupling_eV": 1.19, "r²SCAN_gap_with_the_coupling_eV": 1.2, "valence_top_at": "near k = (0.47, 0.47, 0.49)", "conduction_bottom_at": "near k = (0.48, 0, 0)", "valence_spin_splitting_meV": 0, "valence_spin_splitting_coefficient_α_eV_Å": 0, "conduction_spin_splitting_meV": 0, "conduction_spin_splitting_coefficient_α_eV_Å": 0}, "ground_state": {"method": "r²SCAN+rVV10", "program": "dft", "energy_above_hull_meV_per_atom": 0, "magnetic_order": "none"}, "notes_on_the_results": {"notes": ["Without the coupling, neither edge is a threefold level that lies clear of the other bands, so no split-off energy is given.", "The remaining notes are on the crystal's structure and ground state.", "The crystal's relaxation began in space group P-1 with 12 atoms in the primitive cell, and ended within 0.03 Å of the higher symmetry of space group Pmmn."]}, "run_times": {"this_property": ["r²SCAN single point (12 atoms, 30 k-points): 10 s on 4 vCPUs (Intel Xeon).", "r²SCAN single point (12 atoms, 120 k-points): 15 s on 16 vCPUs (Intel Xeon).", "r²SCAN single point with band energies, 3 runs (12 atoms, 30 k-points): from 8 s (bands at 60 k-points) to 11 s (bands at 104 k-points) on 16 vCPUs, summing to 27 s.", "r²SCAN single point with band energies (12 atoms, 30 k-points, bands at 23 k-points): 15 s on 4 vCPUs (Intel Xeon).", "r²SCAN+SOC single point with band energies (12 atoms, 30 k-points, with a search for the band edges over many further k-points): 18 s on 16 vCPUs (AMD EPYC).", "Together these used 18 vCPU-minutes."]}}